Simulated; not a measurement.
{"formula": "Y5SnTe4", "space_group": "I4/m", "property": "optical response and colour of a metal", "method": {"name": "r²SCAN+rVV10", "program": "dft", "known_error": "In our tests on 21 metals, its reflectance near 633 nm missed the measured one by 4 percentage points in the median, but by 19 to 28 in copper, TiN and AuAl₂, and in an earlier test by 38 in VN."}, "notes": ["The spectrum is that of independent particles, without local fields or spin–orbit coupling. The free electrons' damping isn't calculated, but taken as 0.1 eV. The transitions between bands are smeared by 0.1 eV, and their lifetimes, which would smooth peaks and dips, are left out.", "A reflectance is a flat surface's at normal incidence, and the colour is that of its mirror reflection in daylight. They and ε are means over polarisations. The film is free-standing and has that mean ε, and the sunlight is AM1.5G. The sphere is far smaller than the wavelength, and a value for a range is a mean over photon energy.", "The lowest plasmon is taken as the first energy at which ε₁ rises through zero with an ε₂ under 2, or under 5 if that zero is sharp. The strongest peak of energy loss can lie far higher. Over 8 eV ε₁ often grazes zero, so the plasmon can be many eV wide, and another zero could have counted. Its energy hasn't been tested against measurement."], "structure": {"cell": {"a": 9.751, "c": 6.15}, "sites": [["Y", "2a", 0, 0, 0], ["Y", "8h", 0.2098, 0.4009, 0], ["Sn", "2b", 0, 0, 0.5], ["Te", "8h", 0.0967, 0.697, 0]], "relaxed_in": "r²SCAN+rVV10", "starting_structure": "a calculated one from the Alexandria database"}, "values": {"unscreened_plasma_energy_of_free_electrons_eV": 4.34, "least_unscreened_plasma_energy_over_polarisations_eV": 4.16, "polarisation_of_plasmon_and_onset": "along c", "lowest_plasmon_eV": 15.65, "interband_onset_eV": null, "reflectance_percent": {"450 nm": 30, "550 nm": 34, "633 nm": 30, "650 nm": 29}, "permittivity_at_633_nm": {"ε1": 6.0, "ε2": 7.2}, "interband_ε2": {"0.5 eV": 11, "0.75 eV": 3.3, "1 eV": 1.8, "1.25 eV": 1.6, "1.5 eV": 2.6, "2 eV": 7.3, "3 eV": 6.2, "5 eV": 7.8}, "colour_CIELAB": {"L*": 64, "a*": -4, "b*": 4, "C*": 6}, "sunlight_absorbed_by_an_opaque_piece_percent": 56, "daylight_through_a_10_nm_film_percent": 46, "width_of_hyperbolic_range_eV": 0.0, "absorption_of_a_small_sphere_in_water_um2_per_um3": {"400 to 700 nm": 17, "700 to 1350 nm": 18}, "mean_interband_ε2_from_800_to_2500_nm": 3.0}, "ground_state": {"method": "r²SCAN+rVV10", "program": "dft", "energy_above_hull_meV_per_atom": 4, "magnetic_order": "none"}, "notes_on_the_results": {"notes": ["The free electrons' plasma energy is 4.34 eV (4.2 across c and 4.7 along c). The plasmon is given for light polarised along c, where the crystal conducts best. That polarisation's ε₁ first rises through zero at 1.43 eV, but with an ε₂ of 3.1 that is too damped to count as a plasmon. With such a loss a zero counts only if its width is under a fifth of its energy, and this one's width is 0.33 eV. The lowest zero that is sharp, or has little loss, is the plasmon at 15.65 eV. By axis, the lowest plasmons are: 1.40 eV across c and none under 8 eV (a zero at 1.43 eV is too damped) along c.", "Up to 8 eV, the mean ε₂ of the transitions between bands has local peaks of 8.5 at 2.3 eV and 9.4 at 4.4 eV. For light polarised along c, the ε₂ of the transitions between bands is already over 1 at 0.3 eV, the lowest energy that is looked at, so no onset is given. A clear window, in which it stays under 1 just above the plasmon, is looked for only where the plasmon lies under 5 eV.", "Between 0.5 and 5 eV, a small sphere of it in water absorbs with its most prominent peak at 1.26 eV, where its cross-section for each volume is 54 μm² per μm³ and ε is −3.4 + 2.4i for the polarisation that absorbs most. The sphere's plasmon needs ε₁ near −3.5 and a small ε₂.", "From 5.93 eV to 6.18 eV, ε₁ is negative for one polarisation and positive for another. But to count as hyperbolic it has to be larger in size than ε₂ in both, and no such range is 0.05 eV wide. Within that stretch it comes nearest at 6.08 eV, where ε is 0.49 + 8.1i across c and −0.50 + 8.3i along c."]}, "run_times": {"this_property": ["r²SCAN+rVV10 single point with independent-particle optics (10 atoms, 256 k-points, 128-point k-mesh for the optics, 175 bands, k·p interpolation between the k-points): 23 s on 16 vCPUs (AMD EPYC)."]}}